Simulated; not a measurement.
{"formula": "ZrNiIrAl", "space_group": "F-43m", "property": "band gap and magnetic moments under pressure", "method": {"name": "r²SCAN, from cells of slightly less and more volume with the shape and atoms relaxed, at 0 K", "program": "dft", "known_error": "In our tests of r²SCAN on nine mostly stiff crystals without moments, the gap's dE/d ln V was on average 1.0 eV from the measured one and its dE/dP 7 meV per GPa, though a soft crystal's error per GPa can be many times that, and those tests say nothing of a magnet's slopes."}, "notes": ["The remaining notes are on the crystal's structure and ground state.", "The ground state's two gaps alone don't show whether spin–orbit coupling has inverted the bands.", "r²SCAN can choose the wrong magnetic order, or give one to a crystal that really has none."], "caution": "Some of these results are doubtful; see the notes after them.", "structure": {"cell": {"a": 6.232}, "sites": [["Zr", "4a", 0, 0, 0], ["Ni", "4c", 0.25, 0.25, 0.25], ["Ir", "4d", 0.75, 0.75, 0.75], ["Al", "4b", 0.5, 0.5, 0.5]], "relaxed_in": "r²SCAN", "starting_structure": "a calculated one from the Alexandria database"}, "values": {"gap_slope_with_pressure_meV_per_GPa": -0.8, "gap_slope_with_log_volume_eV": 0.16, "least_direct_gap_slope_with_log_volume_eV": 0.39, "log_moment_slope_with_log_volume": 0.91, "hydrostatic_bulk_modulus_GPa": 192}, "ground_state": {"method": "r²SCAN", "program": "dft", "energy_above_hull_meV_per_atom": 21, "band_gap_eV": 0.18, "band_gap_with_spin_orbit_eV": 0.12, "magnetic_order": "antiferromagnetic"}, "notes_on_the_results": {"notes": ["With 1% less and more volume (steps of 0.01 in ln V), and the shape and atoms relaxed, in the same magnetic order, the pressure changes by +1.96 and −1.88 GPa, which is a bulk modulus of 192 GPa.", "The r²SCAN gap changes by −2 meV when squeezed and by +2 meV when stretched, so dE/d ln V is 0.16 eV and dE/dP is −0.8 meV per GPa.", "The least direct gap changes by −4 meV when squeezed and by +4 meV when stretched, so its dE/d ln V is 0.39 eV and its dE/dP is −2.0 meV per GPa.", "The integral of the spin density's size, which is 0.31 μB per atom, changes by −0.92% when squeezed and by +0.90% when stretched, so d ln m/d ln V is 0.91.", "A slope of under 1 eV in the volume is within the method's error, so even its sign is unsure.", "Spin–orbit coupling may invert the bands, and these values, which leave it out, could then be far off.", "The remaining notes are on the crystal's structure and ground state.", "Calculated moments can open a gap as narrow as this crystal's in one that is really a metal, as r²SCAN's do in TaSe₂, though a real gap may also be wider."]}, "run_times": {"this_property": ["r²SCAN relaxation in a fixed cell, 5 runs (8 atoms, 338 k-points, spin-polarised): from 8 s (1 step) to 17 s (4 steps) on 16 vCPUs (AMD EPYC), summing to 60 s.", "r²SCAN single point with band energies, 3 runs (8 atoms, 338 k-points, bands at 100 k-points, spin-polarised): 10 to 14 s each on 16 vCPUs (AMD EPYC), summing to 35 s.", "Together these used 25 vCPU-minutes."]}}